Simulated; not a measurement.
{"formula": "BaPt2S3", "space_group": "P4_12_12", "property": "point defect", "of": {"defect": "S vacancy", "site": ["S", "8b", 0.165, 0.256, 0.7461]}, "method": {"name": "r²SCAN supercell at one k-point, searched from several starting structures in PBEsol, corrected for its size, and set against HSE06's band edges", "program": "VASP 6.6.1, with our DFT code for the band edges and the permittivity, and pydefect 0.10.1 for the correction", "known_error": "Seven anion vacancies' levels were 0.6 eV from measured ones on average; formation energies were 0.5 eV off for Schottky and Frenkel pairs, nearly all in halides, and a like calculation of neutral oxygen vacancies was 0.8 eV off."}, "notes": ["The remaining notes are on the crystal's structure and ground state.", "The gap in r²SCAN is typically 20 to 30% too narrow, by our tests."], "caution": "Some of these results are doubtful; see the notes after them.", "structure": {"cell": {"a": 6.815, "c": 12.387}, "sites": [["Ba", "4a", 0.1768, 0.1768, 0], ["Pt", "8b", 0.0062, 0.25, 0.3749], ["S", "4a", 0.7444, 0.7444, 0], ["S", "8b", 0.165, 0.256, 0.7461]], "relaxed_in": "r²SCAN", "starting_structure": "a measured one from the Crystallography Open Database"}, "values": {"host_band_gap_eV": 2.07, "stable_charges": [1, 0], "further_charges_may_be_stable": true, "transition_levels": [{"charges": "+1/0", "above_valence_band_eV": 0.35, "below_conduction_band_eV": 1.72}], "formation_energy_with_fermi_level_at_valence_band_top_eV": {"+1": 1.31, "0": 1.67}, "formation_energy_with_fermi_level_in_mid_gap_eV": 1.67, "growth_for_these_energies": {"favours_the_defect": "most", "chemical_potentials_from_elements_at_0_K_eV": {"S": -1.09}, "in_equilibrium_with": ["elemental Pt", "solid BaS from the Materials Project"]}, "opposite_growth": {"chemical_potentials_from_elements_at_0_K_eV": {"S": -0.27}, "in_equilibrium_with": ["solid BaPt₂S₄ (structure by analogy)"], "adds_to_formation_energy_eV": 0.82}, "unpaired_electrons": {"+1": 1, "0": 0}, "capture_of_a_carrier": {"charge_before": 1, "captures": "electron", "zero_phonon_line_eV": 1.72, "relaxation_energy_eV": 0.26, "mean_phonon_energy_meV": 32, "huang_rhys_factor": 8.1, "classical_barrier_to_nonradiative_capture_eV": 2.05, "emission_peak_if_radiative_eV": 1.46, "emission_width_at_300_K_eV": 0.29}}, "ground_state": {"method": "r²SCAN", "program": "our DFT code", "energy_above_hull_meV_per_atom": 0, "magnetic_order": "none"}, "notes_on_the_results": {"notes": ["Charges from +2 to 0 were calculated, in a supercell of 48 atoms whose images lie 9.6 Å apart. There, at one mean-value k-point, away from Γ, VASP relaxed seven defect structures with PBEsol, and then, with r²SCAN, the best at each charge that the defect held. A relaxation stops, often at its first step in the second functional, once it is predicted to gain under 4 meV more in the first or 8 meV in the second, and that gain is counted. One that runs out of steps may have up to 50 meV left. The size correction (after Kumagai and Oba) uses a static permittivity of 13.5 to 17.0 by axis. Of two sites it is on the one that is lowest at a charge of +2, by 0.93 eV in PBEsol. Its other charges were started only there, and on another site its levels may differ.", "Aligned by the mean electrostatic potential, HSE06's valence-band top lies 0.52 eV below r²SCAN's, and its conduction-band bottom 0.34 eV above r²SCAN's, whose gap is 1.21 eV with the supercell's settings. These values leave out spin–orbit coupling, which narrows the ground state's gap by 0.02 eV. Unless it is said below, a deep level stays put while those edges move, so its depth changes by that edge's shift.", "At a charge of +1, with one unpaired electron and 73% of the atoms' spin on two Pt and two S, its 2 nearest Pt (at first 2.34 Å away) move about 0.05 Å inwards. At a charge of 0, its 2 nearest Pt (at first 2.34 Å away) move about 0.1 Å inwards.", "At a charge of +1 the defect can capture an electron from the conduction-band bottom, which frees 1.72 eV. The atoms then move, by 3.1 amu^½ Å in mass-weighted distance, and give 0.26 eV to phonons, so the emission peaks at 1.46 eV. Of that relaxation, 0.11 eV is the correction for the cell's size, mostly for the ions' polarisation beyond it. The motion and its forces are only those within the cell. By the forces that set off that motion, the phonons' mean energy is 32 meV, and so the Huang–Rhys factor is 8.1. That makes the band 0.21 eV wide at half its height in the cold, and 0.29 eV at 300 K. The two states' parabolas cross 2.0 eV up, which is the classical barrier to capture without light. Any error in HSE06's gap passes into these energies. Stiff modes rule the phonons' mean energy, so the Huang–Rhys factor is a lower bound. In our tests in GaN, this method's emission peaks were 0.15 to 0.9 eV too low.", "No run was made at a negative charge, since the search stops where PBEsol shows no level of the defect's own for more electrons, so such a state isn't ruled out.", "The level (+1/0) lies inside r²SCAN's own valence band, and would leave the gap if it moved with that edge to HSE06's.", "Another form of this crystal is 4 meV per atom lower, so this one may be unstable to a distortion that this supercell can't hold."]}, "run_times": {"this_property": ["Our DFT code, r²SCAN single point (24 atoms, 16 k-points): 16 s on 4 vCPUs (AMD EPYC).", "Our DFT code, HSE06 single point with band energies (24 atoms, 32 k-points, bands at 3 k-points): 3.0 min on 32 vCPUs (AMD EPYC).", "Our DFT code, r²SCAN single point with band energies (24 atoms, 75 k-points, bands at 4 k-points): 16 s on 16 vCPUs (AMD EPYC).", "Our DFT code, r²SCAN DFPT Γ-point phonons, permittivity and Born charges with their ground state (24 atoms, 36 k-points, further k-points of its own for the field's response): 3.7 min on 16 vCPUs (AMD EPYC).", "pydefect, finite-size charge corrections, 6 runs: 3 to 4 s each on 4 vCPUs (AMD EPYC), summing to 21 s.", "Its runs, timed or not, include those on the perfect crystal, and any on an element, but not those behind its hull of competing phases."]}}